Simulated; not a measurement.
{"formula": "GaAl2(PO4)3", "space_group": "C2", "property": "dielectric response", "method": {"name": "r²SCAN perturbation theory, at 0 K", "program": "dft", "known_error": "In our tests against measurements, in r²SCAN, electronic permittivities of main-group and closed-shell compounds were typically 4% too high (65 crystals), and static ones under 20 were 4% off (85, mostly measured at room temperature)."}, "notes": ["The indices and the reflectance, at normal incidence, hold well below the gap and above the vibrations, and the polarisability is by Clausius and Mossotti's relation. A single permittivity is a mean over directions, and the single index and the reflectance follow from the mean electronic permittivity. The principal indices are listed lowest first, and the birefringence is their spread.", "Tensors have x along a and y in the plane of a and b, and a Born tensor is that of the atom at its site's listed position, with a row for each direction of the field. An element's sites are numbered in the structure's order.", "The listed frequencies are harmonic, at Γ and transverse, with each degenerate set given once. Stability away from Γ wasn't calculated.", "The static permittivity is for a cell that keeps its shape, so it leaves out any part from a piezoelectric strain.", "The remaining notes are on the crystal's structure and ground state.", "The gap in r²SCAN is typically 20 to 30% too narrow, by our tests."], "structure": {"cell": {"a": 8.539, "b": 4.942, "c": 10.993, "beta": 90.58}, "sites": [["Ga", "2a", 0, 0.0021, 0], ["Al", "4c", 0.2304, 0.6976, 0.3329], ["P", "2b", 0, 0.0005, 0.5], ["P", "4c", 0.2292, 0.6994, 0.8322], ["O", "4c", 0.06, 0.8204, 0.3974], ["O", "4c", 0.0674, 0.7994, 0.8721], ["O", "4c", 0.1304, 0.1819, 0.55], ["O", "4c", 0.1589, 0.212, 0.0578], ["O", "4c", 0.2068, 0.3771, 0.2699], ["O", "4c", 0.2108, 0.4106, 0.7849]], "relaxed_in": "r²SCAN", "starting_structure": "a calculated one from the Materials Project"}, "values": {"static_permittivity": 4.83, "electronic_permittivity": 2.41, "ionic_permittivity": 2.41, "refractive_index": 1.55, "principal_refractive_indices": [1.545, 1.555, 1.56], "birefringence": 0.015, "reflectance_below_the_gap": 0.047, "electronic_polarisability_Å3_per_formula_unit": 17.7, "static_permittivity_tensor": [[5.0, 0, -0.01], [0, 4.7, 0], [-0.01, 0, 4.78]], "electronic_permittivity_tensor": [[2.42, 0, 0], [0, 2.39, 0], [0, 0, 2.43]], "born_charges_e": [{"site": "Ga", "mean": 2.91, "tensor": [[3.25, 0, -0.32], [0, 2.61, 0], [0.25, 0, 2.88]]}, {"site": "Al", "mean": 2.95, "tensor": [[2.73, -0.28, 0.14], [-0.28, 3.03, -0.26], [-0.12, 0.24, 3.08]]}, {"site": "P1", "mean": 3.62, "tensor": [[3.77, 0, -0.25], [0, 3.27, 0], [0.23, 0, 3.81]]}, {"site": "P2", "mean": 3.59, "tensor": [[3.53, -0.17, 0.31], [-0.41, 3.59, -0.38], [-0.3, 0.27, 3.65]]}, {"site": "O1", "mean": -1.64, "tensor": [[-1.66, 0.51, 0.57], [0.46, -1.43, -0.52], [0.57, -0.6, -1.84]]}, {"site": "O2", "mean": -1.63, "tensor": [[-2.11, 0.57, 0.54], [0.65, -1.3, -0.36], [0.61, -0.41, -1.49]]}, {"site": "O3", "mean": -1.64, "tensor": [[-1.95, -0.53, -0.61], [-0.57, -1.35, -0.34], [-0.66, -0.29, -1.61]]}, {"site": "O4", "mean": -1.6, "tensor": [[-1.89, -0.28, -0.84], [-0.46, -1.17, -0.32], [-0.73, -0.13, -1.75]]}, {"site": "O5", "mean": -1.64, "tensor": [[-1.11, 0.14, 0.17], [0.17, -2.01, -0.76], [0.27, -0.77, -1.81]]}, {"site": "O6", "mean": -1.65, "tensor": [[-1.05, 0.02, 0.03], [0.07, -2.32, -0.7], [0.12, -0.73, -1.57]]}], "infrared_active_frequencies_cm-1": [52, 106, 109, 121, 124, 140, 142, 154, 160, 186, 200, 225, 229, 290, 291, 305, 315, 358, 399, 414, 424, 429, 438, 450, 456, 458, 460, 461, 520, 562, 613, 635, 645, 669, 692, 709, 717, 724, 747, 1047, 1052, 1071, 1082, 1096, 1099, 1099, 1106, 1109, 1127, 1213, 1222], "permittivity_that_each_adds": [0.0, 0.07, 0.03, 0.01, 0.02, 0.04, 0.06, 0.1, 0.01, 0.03, 0.06, 0.0, 0.21, 0.09, 0.0, 0.12, 0.0, 0.04, 0.02, 0.03, 0.14, 0.05, 0.08, 0.02, 0.07, 0.04, 0.03, 0.16, 0.13, 0.0, 0.02, 0.0, 0.04, 0.03, 0.02, 0.03, 0.01, 0.02, 0.0, 0.09, 0.03, 0.09, 0.0, 0.09, 0.11, 0.02, 0.03, 0.09, 0.01, 0.0, 0.0], "other_optical_frequencies_cm-1": [], "highest_polar_longitudinal_frequency_cm-1": 1240}, "ground_state": {"method": "r²SCAN", "program": "dft", "energy_above_hull_meV_per_atom": 0, "magnetic_order": "none"}, "notes_on_the_results": {"notes": ["Of the 2.41 that the ions add to the mean permittivity, 0.21 comes from the vibration at 229 cm⁻¹ (kinetic energy 58% O and 36% Ga). The polar vibrations' mean frequency, weighted by what each adds and taken over inverse squares, is 287 cm⁻¹. That leaves out those under 109 cm⁻¹, which together add only 0.08.", "The lowest optical vibration's kinetic energy is 60% O, 17% P, 11% Ga and 11% Al, and the highest one's 66% O and 34% P."]}, "run_times": {"this_property": ["r²SCAN DFPT Γ-point phonons, permittivity and Born charges with their ground state (18 atoms, 50 k-points, further k-points of its own for the field's response): 50 s on 16 vCPUs (Intel Xeon)."]}}